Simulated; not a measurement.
{"formula": "Hf2SnSb3", "space_group": "P-4m2", "property": "optical response and colour of a metal", "method": {"name": "r²SCAN", "program": "dft", "known_error": "In our tests on 21 metals, its reflectance near 633 nm missed the measured one by 4 percentage points in the median, but by 19 to 28 in copper, TiN and AuAl₂, and in an earlier test by 38 in VN."}, "notes": ["The spectrum is that of independent particles, without local fields or spin–orbit coupling. The free electrons' damping isn't calculated, but taken as 0.1 eV. The transitions between bands are smeared by 0.1 eV, and their lifetimes, which would smooth peaks and dips, are left out.", "A reflectance is a flat surface's at normal incidence, and the colour is that of its mirror reflection in daylight. They and ε are means over polarisations. The film is free-standing and has that mean ε, and the sunlight is AM1.5G. The sphere is far smaller than the wavelength, and a value for a range is a mean over photon energy. The dip is the lowest clear local minimum from 390 to 750 nm, and its place is only rough.", "The lowest plasmon is taken as the first energy at which ε₁ rises through zero with an ε₂ under 2, or under 5 if that zero is sharp. The strongest peak of energy loss can lie far higher. Over 8 eV ε₁ often grazes zero, so the plasmon can be many eV wide, and another zero could have counted. Its energy hasn't been tested against measurement.", "The remaining notes are on the crystal's structure and ground state.", "r²SCAN puts grey tin, the reference for Sn, about 0.1 eV per atom too far below white tin, the metal (against the real difference in Mehl et al., arXiv:2010.07168). So a metal's formation energy can be about 0.1 eV too high for each Sn atom, as our fit to measured intermetallics also finds, with a wide scatter. That changes its energy above the hull only where elemental Sn is a competing phase."], "structure": {"cell": {"a": 4.063, "c": 8.662}, "sites": [["Hf", "2g", 0, 0.5, 0.2661], ["Sn", "1a", 0, 0, 0], ["Sb", "1b", 0.5, 0.5, 0], ["Sb", "2g", 0, 0.5, 0.6143]], "relaxed_in": "r²SCAN", "starting_structure": "a calculated one, made by putting other elements into a structure from the Materials Project or the Crystallography Open Database and relaxing it with the learned potential PET-OMat"}, "values": {"unscreened_plasma_energy_of_free_electrons_eV": 3.66, "least_unscreened_plasma_energy_over_polarisations_eV": 2.25, "polarisation_of_plasmon_and_onset": "across c", "lowest_plasmon_eV": 16.73, "interband_onset_eV": null, "reflectance_percent": {"450 nm": 51, "550 nm": 53, "633 nm": 50, "650 nm": 49}, "permittivity_at_633_nm": {"ε1": 14, "ε2": 20}, "dip_in_reflectance": {"wavelength_nm": 400, "reflectance_percent": 50}, "interband_ε2": {"0.5 eV": 36, "0.75 eV": 27, "1 eV": 23, "1.25 eV": 15, "1.5 eV": 16, "2 eV": 21, "3 eV": 20, "5 eV": 13}, "colour_CIELAB": {"L*": 77, "a*": -3, "b*": 1, "C*": 3}, "sunlight_absorbed_by_an_opaque_piece_percent": 48, "daylight_through_a_10_nm_film_percent": 18, "width_of_hyperbolic_range_eV": 0.0, "absorption_of_a_small_sphere_in_water_um2_per_um3": {"400 to 700 nm": 9.3, "700 to 1350 nm": 4.7}, "mean_interband_ε2_from_800_to_2500_nm": 22}, "ground_state": {"method": "r²SCAN", "program": "dft", "energy_above_hull_meV_per_atom": 37, "magnetic_order": "none"}, "notes_on_the_results": {"notes": ["The free electrons' plasma energy is 3.66 eV (4.2 across c and 2.3 along c). The plasmon is given for light polarised across c, where the crystal conducts best. That polarisation's ε₁ first rises through zero at 1.26 eV, but with an ε₂ of 19 that is too damped to count as a plasmon. The lowest zero that is sharp, or has little loss, is the plasmon at 16.73 eV.", "Up to 8 eV, the mean ε₂ of the transitions between bands has a local peak of 24 at 2.3 eV. For light polarised across c, the ε₂ of the transitions between bands is already over 1 at 0.3 eV, the lowest energy that is looked at, so no onset is given. A clear window, in which it stays under 1 just above the plasmon, is looked for only where the plasmon lies under 5 eV.", "At 633 nm, depending on the polarisation, it reflects 51% across c and 48% along c, a contrast of 3 points.", "The absorption of a small sphere of it in water has no strong, clear peak between 0.5 and 5 eV, but rises to 38 μm² per μm³ by 5 eV. The sphere's plasmon needs ε₁ near −3.5 and a small ε₂.", "From 0.57 eV to 1.25 eV, ε₁ is negative for one polarisation and positive for another, and that is the widest of several such stretches. But to count as hyperbolic it has to be larger in size than ε₂ in both, and no such range is 0.05 eV wide. Within that stretch it comes nearest at 0.72 eV, where ε is −11 + 36i across c and 5.9 + 18i along c."]}, "run_times": {"this_property": ["r²SCAN single point with independent-particle optics (6 atoms, 432 k-points, 107 bands, k·p interpolation between the k-points): 61 s on 4 vCPUs (AMD EPYC)."]}}